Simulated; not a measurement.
{"step": "2 NH2* → NH3* + NH*", "face": "HfN(100)", "about": "Part of a network of reactions for the thermal atomic layer deposition of HfN on itself. The slab was cut from the crystal at rev-vdW-DF2's lattice (a = 4.529 Å), and is 6.9 Å thick, with its lowest 50% of atoms held and Hf and N outermost. In rev-vdW-DF2 it had the lowest surface energy of 6 endings with the film's own formula, of 6 low-index faces that aren't polar, each in its smallest cell. In rev-vdW-DF2's tests of this slab with Cl, CO and an adatom, a finer k-mesh than the energies' moved an energy of adsorption by up to 0.02 eV (1.1%), a wider cell (where the site was the same) by 0.01 eV (0.6%), and more held layers by 0.07 eV (3.0%), where the percentages are of those energies' mean size. Its low work function can bring the program's warning of density in the vacuum, but 7.5 Å more vacuum moved the energies of NH₃, NH₂ and Br by at most 0.001 eV (0.1% of their binding). Vibrations are taken on a rigid slab, so by the reduced mass the stretch of a bond to one of its N, other than H's, can be a quarter or more too low.", "method": "Plane-wave PAW DFT in our DFT code. rev-vdW-DF2 made the structures and vibrations, from starts that learned potentials proposed, and r²SCAN+rVV10, optB88-vdW and RPBE are single points on those structures. optB88-vdW is close kin to rev-vdW-DF2, so their agreement shows little, and RPBE has no dispersion, so it binds large fragments too weakly. A star marks what is adsorbed. Each fragment is alone in its cell on a clean face, where a film that grows is crowded and rough. Energies are electronic, with no zero-point energy unless they say so. The slab is Hf40N40, with its lowest 40 atoms held, in a cell of 1.03 nm² by 22.5 Å, with a dipole correction. Its k-mesh is 2×2 shifted for structures and 3×3 for energies, which are extrapolated from a Gaussian smearing of 0.2 eV. Each energy had a search for lower electronic states. rev-vdW-DF2's also tested for a magnet, and the other methods have spin only where it found one. Wavenumbers are with the slab held still, so by the reduced mass the stretch of a bond to one of its atoms is too low, by up to about half where that atom is much the lighter. Reactants and products are each at their lowest found, and apart, from runs that aren't among those timed here. Atoms count as bonded within 1.22 times the sum of their covalent radii plus 0.1 Å, and hollows of different stacking aren't told apart.", "search": "The learned potential PET-MAD began 18 scans and 40 guesses with the bonds half made, and refined the lowest, which it also tried at 24 other places. Another learned potential climbed from 32 copies of the lowest tops. DFT tried 2 of the lowest paths, and a lower one may exist. Moves between sites and conformers are taken to be faster than the step. One calculator jumped between all these structures, which is the likely cause of any warning on its trajectory's energy.", "known_errors": ["Against 15 barriers of small molecules on Ru, Rh, Ir and NiAl, derived from measurements (three are those of functionals that match molecular beams, one of them RPBE), the mean absolute error was 0.41 eV (46% of the mean size) in rev-vdW-DF2, 0.50 (55%) in r²SCAN+rVV10, 0.35 (39%) in optB88-vdW and 0.16 (18%) in RPBE. On average rev-vdW-DF2 put the 7 from the gas 0.56 eV (77%) too low, the 5 splittings on the surface 0.29 eV (31%) too low and the 3 recombinations 0.28 eV (22%) too high. In rev-vdW-DF2, 29 differences between them of over 0.2 eV (0.87 on average) were 58% off, and 86% had the right sign. So rev-vdW-DF2 missed our pass mark (0.2 eV and 25%, with differences under 50% off and 85% right in sign). RPBE met it. Trends between faces are barely tested. No measured case had a halogen, a precursor or a large ligand, or was on Mo or a silicide.", "A random 162 steps were searched again on PET-MAD alone, about three times as hard and from another seed. In rev-vdW-DF2 its top was over 0.1 eV lower (about 14% of a typical barrier) in 24, and that much higher in 11. Only 10 of the lower ones were converged saddles that lead to the products, and those were at most 0.5 eV lower.", "As a test of the program alone, VASP made r²SCAN+rVV10 single points on the same structures for 1099 steps of smaller fragments without spin. Its barriers differed from our DFT code's by a mean 0.004 eV (0.6% of their mean size), and by at most 0.03."], "outcome": "The top is a saddle that was converged on DFT's forces, with a negative curvature along its mode. DFT relaxations from its two sides gave the structures before and after it. Those could stop at 0.05 eV/Å, so either may be a shelf and no true minimum.", "top_above_the_reactants_eV": {"rev-vdW-DF2": 0.75, "r²SCAN+rVV10": 0.78, "optB88-vdW": 0.75, "RPBE": 0.53, "range": "0.25 eV, 36% of their mean size (0.03 eV without RPBE)"}, "reaction_energy_eV": {"rev-vdW-DF2": 1.08, "r²SCAN+rVV10": 1.15, "optB88-vdW": 1.06, "RPBE": 0.8, "range": "0.35 eV, 34% of their mean size (0.09 eV without RPBE)", "signs": "agree"}, "rates": {"about": "By transition-state theory, at kT/h over the highest in free energy of the top and the two sides, with no tunnelling, diffusion or count of equivalent paths. Where two fragments meet, a constant is per site, and is to be multiplied by both coverages. The adsorbate's atoms vibrate harmonically on a rigid slab, with imaginary modes and those under 50 cm⁻¹ raised to that, which understates the entropy of what is loosely bound.", "°C": [200, 300, 400], "forward": {"rev-vdW-DF2_zero_point_change_to_the_top_eV": -0.16, "rev-vdW-DF2_prefactor_over_the_top_at_300_°C_per_s": "1.9e+13", "log10_rate_constant_per_s": {"rev-vdW-DF2": [3.5, 5.6, 7.1], "r²SCAN+rVV10": [2.7, 5.0, 6.5], "optB88-vdW": [3.7, 5.8, 7.3], "RPBE": [6.5, 8.1, 9.2], "range": [3.8, 3.1, 2.7], "range_without_RPBE": [1.0, 0.8, 0.8]}}, "backward": "In every method its free energy only falls, so it's at the theory's ceiling of kT/h, about 1e13 per s."}, "in_rev-vdW-DF2": {"apart": {"NH2*": "N to 2 Hf", "NH3*": "N to 1 Hf", "NH*": "N to 1 Hf"}, "along_the_path": {"before": {"eV_against_the_top_on_the_structures_mesh": -0.66, "parting_N4–H5_Å": 1.02, "forming_N1–H5_Å": 2.72, "bonded": "N to 1 Hf (×2)"}, "top": {"eV_against_the_top_on_the_structures_mesh": 0.0, "parting_N4–H5_Å": 1.41, "forming_N1–H5_Å": 1.25, "bonded": "N to 1 Hf (×2)"}, "after": {"eV_against_the_top_on_the_structures_mesh": -0.09, "parting_N4–H5_Å": 1.84, "forming_N1–H5_Å": 1.07, "bonded": "N to 1 Hf (×2)"}}, "at_the_top": {"bonds_to_the_slab_Å": {"N1–Hf(s)": [2.27], "N4–Hf(s)": [1.94]}, "own_bonds_Å": {"N1–H2": 1.02, "N1–H3": 1.02, "N1–H5": 1.25, "N4–H6": 1.02}, "bader_charge_e": -1.14, "bader_charges_e": {"N1": -1.19, "H2": 0.33, "H3": 0.33, "N4": -1.39, "H5": 0.46, "H6": 0.33}, "work_function_eV": {"clean": 2.87, "with_it": 2.95}, "d_band_centre_of_the_bonded_atoms_when_clean_eV": 1.44, "largest_move_of_a_slab_atom_Å": 0.46, "wavenumbers_cm-1": "1009i 125 154 172 355 386 430 514 597 599 692 762 1441 1445 1558 3350 3431 3483", "structure_Å": "N1 0.00 0.00 2.25; H2 -0.89 0.07 2.76; H3 0.67 0.59 2.76; N4 0.84 -2.52 2.24; H5 0.40 -1.19 2.33; H6 0.95 -2.86 3.20; Hf(s) -0.11 0.33 0.01; Hf(s) 0.91 -2.73 0.32"}}, "notes": ["In rev-vdW-DF2, r²SCAN+rVV10, optB88-vdW, RPBE the top lies below the reactants or the products, so the barrier is only the rise to the higher of those."], "notes_on_the_results": {"doubts": ["The minimum just after the top lies 0.43 eV below the products apart, so the way back from there is that much higher."]}, "run_times": ["a search for a fragment's poses with the learned potential PET-MAD (83 atoms): 262 s on 16 vCPUs (Intel Xeon).", "a search for a step's saddles with the learned potential PET-MAD (86 atoms): 552 s on 16 vCPUs (AMD EPYC).", "rev-vdW-DF2 search for a saddle and its ends in our DFT code, with the learned potential PET-MAD choosing the steps (86 atoms): 561 s on 16 vCPUs (Intel Xeon).", "rev-vdW-DF2 relaxation of a slab in our DFT code (80 atoms): 41 s on 16 vCPUs (AMD EPYC).", "rev-vdW-DF2 single point on a slab in our DFT code, with a search for lower electronic states, 3 runs (80 to 86 atoms): 29 to 457 s each on 16 vCPUs (AMD EPYC).", "r²SCAN+rVV10 single point on a slab in our DFT code, with a search for lower electronic states, 2 runs (80 to 86 atoms): 177 to 399 s each on 16 vCPUs (AMD EPYC, Intel Xeon).", "optB88-vdW single point on a slab in our DFT code, with a search for lower electronic states, 2 runs (80 to 86 atoms): 63 to 164 s each on 16 vCPUs (AMD EPYC, Intel Xeon).", "RPBE single point on a slab in our DFT code, with a search for lower electronic states, 2 runs (80 to 86 atoms): 51 to 111 s each on 16 vCPUs (AMD EPYC, Intel Xeon).", "searches for saddles and their ends with a learned potential, and not DFT (86 atoms): 9 s on one shared H100.", "rev-vdW-DF2 force constants of an adsorbate by finite differences in our DFT code (86 atoms): 901 s on 16 vCPUs (AMD EPYC)."]}